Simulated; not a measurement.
{"fragment": "SiH2Cl", "formula": "SiH2Cl", "covered_by": "Si*, 12 in the cell, or 9.6 a nm²", "face": "tetragonal WSi₂(112)", "about": "Part of a network of reactions for the thermal atomic layer deposition of WSi2 on itself. The slab was cut from the crystal at rev-vdW-DF2's lattice (a = 3.226, c = 7.858 Å), and is 8.4 Å thick, with its lowest 57% of atoms held and Si outermost. In rev-vdW-DF2 it had the lowest surface energy of 19 endings of 9 low-index faces that aren't polar, each in its smallest cell, at chemical potentials midway between those of the film's equilibria with its two neighbouring solids. In rev-vdW-DF2's tests of this slab with Cl, CO and an adatom, a finer k-mesh than the energies' moved an energy of adsorption by up to 0.005 eV (0.3%), a wider cell (where the site was the same) by 0.04 eV (2.4%), and more held layers by 0.09 eV (5.5%), where the percentages are of those energies' mean size. Its outer atoms shift off their symmetric places, in patterns that lie within 0.02 eV a cell of one another. The film is taken to be this form of the crystal, though it may grow in another, or be amorphous.", "method": "Plane-wave PAW DFT in our DFT code. rev-vdW-DF2 made the structures and vibrations, from starts that learned potentials proposed, and r²SCAN+rVV10, optB88-vdW and RPBE are single points on those structures. optB88-vdW is close kin to rev-vdW-DF2, so their agreement shows little. RPBE has no dispersion, so it binds large fragments too weakly, to the slab and to each other. A star marks what is adsorbed. Energies are electronic, with no zero-point energy unless they say so. PET-MAD ran with D3 dispersion. The slab is W24Si60, with its lowest 48 atoms held, in a cell of 1.24 nm² by 27.5 Å, with a dipole correction. Its k-mesh is 2×2 shifted for structures and 3×3 for energies, which are extrapolated from a Gaussian smearing of 0.2 eV. Each energy had a search for lower electronic states. rev-vdW-DF2's also tested for a magnet, and the other methods have spin only where it found one. In a bond or a structure the slab's atoms are marked (s) and the layer's (l), and z is from the slab's highest atom under the layer alone. Atoms count as bonded within 1.22 times the sum of their covalent radii plus 0.1 Å, and hollows of different stacking aren't told apart. Wavenumbers are with the slab held still, so by the reduced mass the stretch of a bond to one of its atoms is too low, by up to about half where that atom is much the lighter. The layer is held still too, so the stretch of a heavy atom's bond to one of its light atoms can be several times too low. The layer serves as the surface. Its atoms stay near their places in the lowest arrangement found in which all touch the slab, and none of the slab's moves by over about 1.8 Å. Each energy is taken against that layer alone. Whatever the equation names is added to the whole layer. Whether such a layer would form, or last at a process's temperature, isn't tested here.", "the_layer_alone_in_rev-vdW-DF2": {"copies_by_their_bonds": {"Si to 1 Si": 4, "Si to 2 Si and 1 W": 3, "Si to 2 Si": 2, "Si to 3 Si and 1 W": 2, "Si to 1 Si and 1 W": 1}, "contacts_of_bonding_length_between_copies": {"Si–Si": 17}, "it_rebuilds_the_face": "It moves atoms of the slab by up to about 0.8 Å."}, "known_errors": ["Against 9 binding energies of H, O and small molecules on Ru, Rh and Ir, derived from measurements, the mean absolute error was 0.33 eV (29% of the mean size) in rev-vdW-DF2, 0.49 (43%) in r²SCAN+rVV10, 0.33 (29%) in optB88-vdW and 0.29 (25%) in RPBE. In rev-vdW-DF2, all of them were too strong. RPBE's error is mostly that of NH₃ and two alkanes, which it binds too weakly or not at all. In rev-vdW-DF2, 7 differences between them of over 0.2 eV (0.61 on average) were 25% off, and 100% had the right sign. So rev-vdW-DF2 missed our pass mark (0.2 eV and 25%, with differences under 50% off and 85% right in sign). Trends between faces are barely tested. No measured case had a halogen, a precursor or a large ligand, or was on Mo or a compound.", "That check is of clean faces. Among spectators only two values were checked, water's binding among O on Ru and CO's barrier to burning among O on Rh (with 0.44 of a layer, against the measured 0.5), and the mean absolute error was 0.18 eV (20% of the mean size) in rev-vdW-DF2, 0.33 (37%) in r²SCAN+rVV10, 0.18 (21%) in optB88-vdW and 0.27 (30%) in RPBE. These are too few for a pass.", "A lower arrangement may exist. A fragment that is no step's reactant has seldom had such a start.", "Of 161 random states and tops on covered faces, a search twice as long from another seed found one lower by over 0.1 eV for 29 (18%), by 1.12 eV at most, and only a higher one for 25. It found one for 1 of the 2 that had none.", "In 14 random cases with no spin in the narrower cells, VASP's r²SCAN+rVV10 gave the saddles' heights over their two ends within 0.008 eV of this program's on average (1.0% of their mean size), and 0.04 eV at worst."], "search": "The learned potential PET-MAD relaxed 40 starts, and then 16 changes to the lowest. Another learned potential relaxed the lowest again, with more starts. DFT relaxed 5 of the proposed structures.", "reaction": "SiH4(g) + HCl(g) → SiH2Cl* + 1.5 H2(g)", "its_energy_eV": {"covered": {"rev-vdW-DF2": -1.7, "r²SCAN+rVV10": -1.81, "optB88-vdW": -1.55, "RPBE": -0.93, "range": "0.88 eV, 59% of their mean size (0.26 eV without RPBE)", "signs": "agree"}, "clean": {"rev-vdW-DF2": -1.7, "r²SCAN+rVV10": -1.8, "optB88-vdW": -1.76, "RPBE": -1.2}}, "rise_from_the_clean_face_eV": {"rev-vdW-DF2": 0.0, "r²SCAN+rVV10": -0.01, "optB88-vdW": 0.21, "RPBE": 0.27, "range": "0.28 eV, 229% of their mean size (0.22 eV without RPBE)", "signs": "too near zero to tell"}, "in_rev-vdW-DF2": {"bonded": "Si to 1 Si", "bonded_on_the_clean_face": "Si to 1 Si", "bonds_to_the_slab_Å": {"Si1–Si(s)": [2.37]}, "own_bonds_Å": {"Si1–H2": 1.5, "Si1–H3": 1.5, "Si1–Cl4": 2.11}, "bader_charge_e": -0.15, "bader_charges_e": {"Si1": 1.88, "H2": -0.64, "H3": -0.64, "Cl4": -0.75}, "work_function_eV": {"the_layer_alone": 4.85, "with_it": 4.89}, "wavenumbers_cm-1": "55 71 106 120 273 442 468 632 731 871 2070 2124", "structure_Å": "Si1 0.00 0.00 2.06; H2 1.49 -0.16 1.97; H3 -0.35 0.85 3.25; Cl4 -0.77 -1.91 2.52; Si(s) -0.91 0.67 -0.02"}, "doubts": ["Some of these results are doubtful; see the notes after them."], "notes_on_the_results": {"doubts": ["SiH2Cl* moves distant atoms of the slab or the layer by up to 0.57 Å, so its energy may include a change of the face itself."]}, "run_times": ["a search for a fragment's layers with the learned potential PET-MAD (113 atoms): 3,032 s on 16 vCPUs (AMD EPYC).", "anneals by molecular dynamics, and relaxations with a learned potential, and not DFT (96 atoms): 96 s on one shared H100.", "relaxations with a learned potential, and not DFT, 2 runs (96 to 100 atoms): 2 to 14 s each on one shared H100.", "rev-vdW-DF2 relaxation of a slab in our DFT code, 10 runs (96 to 100 atoms): 103 to 447 s each on 16 vCPUs (AMD EPYC, Intel Xeon).", "rev-vdW-DF2 single point on a slab in our DFT code, with a search for lower electronic states, 4 runs (96 to 100 atoms): 27 to 896 s each on 16 vCPUs (AMD EPYC, Intel Xeon).", "a search for a fragment's poses with the learned potential PET-MAD (100 atoms): 273 s on 16 vCPUs (AMD EPYC).", "r²SCAN+rVV10 single point on a slab in our DFT code, with a search for lower electronic states, 2 runs (96 to 100 atoms): 175 to 176 s each on 16 vCPUs (AMD EPYC).", "optB88-vdW single point on a slab in our DFT code, with a search for lower electronic states, 2 runs (96 to 100 atoms): 40 to 43 s each on 16 vCPUs (AMD EPYC).", "RPBE single point on a slab in our DFT code, with a search for lower electronic states, 2 runs (96 to 100 atoms): 36 to 39 s each on 16 vCPUs (AMD EPYC).", "rev-vdW-DF2 force constants of an adsorbate by finite differences in our DFT code (100 atoms): 464 s on 16 vCPUs (AMD EPYC)."]}